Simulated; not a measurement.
{"formula": "RbWCl6", "space_group": "C2/c", "property": "effective masses", "method": {"name": "r²SCAN+U+rVV10 without spin–orbit coupling or phonons, as the bare bands' conductivity masses, averaged over each edge's carriers at 300 K", "program": "The DFT code and BoltzTraP2 26.3.1"}, "notes": ["A carrier's mass is the harmonic mean over directions.", "The distance to the next band is the least at one k-point, among the states within 0.1 eV of the edge.", "Spin–orbit coupling on its heavy atoms can change the masses markedly.", "The moments are held in their order, which a real crystal may have lost at 300 K. Another order, even of nearly the same energy, can halve or double a heavy mass.", "Values are capped at 50 mₑ. A heavier mass is only rough, and the interpolation's noise can make it far too light.", "These masses can depend strongly on the U, and with the same U two codes differed by a quarter in one of our tests. Real carriers in such a crystal may hop as small polarons, which are left out.", "Coordinates of k are in the reciprocal axes of the conventional cell.", "The remaining notes are on the crystal's structure and ground state.", "The magnetic orders were compared without spin–orbit coupling, which is strong on W, and can change which is lowest.", "r²SCAN+U+rVV10 can choose the wrong magnetic order, or give one to a crystal that really has none.", "A U can give moments to a compound with one d electron that really has none, as it does the metal SrVO₃, and VO₂, whose ions really pair."], "caution": "Some of these results are doubtful; see the notes after them.", "values": {"electron_mass_mₑ": 4.2, "electron_masses_by_direction_mₑ": {"along a": 2.0, "along b": 4.8, "normal to the ab plane": "over 50"}, "electron_density_of_states_mass_mₑ": 7.7, "effective_density_of_conduction_states_at_300_K_per_cm3": 5.4e+20, "conduction_bottom_at": "Γ", "distance_to_the_next_conduction_band_of_its_spin_eV": 0.02, "hole_mass_mₑ": 7.2, "hole_masses_by_direction_mₑ": {"along a": 5.2, "along b": 5.2, "normal to the ab plane": 34}, "hole_density_of_states_mass_mₑ": 7.5, "effective_density_of_valence_states_at_300_K_per_cm3": 5.2e+20, "valence_top_at": "near k = (0.46, 0.17, −0.48)", "distance_to_the_next_valence_band_of_its_spin_eV": 0.83}, "structure": {"cell": {"a": 11.672, "b": 6.167, "c": 11.938, "beta": 101.61}, "sites": [["Rb", "4e", 0, 0.0956, 0.25], ["W", "4c", 0.25, 0.25, 0], ["Cl", "8f", 0.0783, 0.4003, 0.8962], ["Cl", "8f", 0.1475, 0.0613, 0.535], ["Cl", "8f", 0.2126, 0.4101, 0.1678]], "relaxed_in": "r²SCAN+U+rVV10 (U = 3 eV on W)", "starting_structure": "a calculated one from the Materials Project"}, "ground_state": {"method": "r²SCAN+U+rVV10", "program": "dft", "energy_above_hull_meV_per_atom": 0, "magnetic_order": "antiferromagnetic", "kind_of_order_is_decided_in_this_method": false}, "notes_on_the_results": {"notes": ["Electrons, whose edge lies at Γ: 2.01 mₑ along a, 4.81 along b and 170 normal to the ab plane, with a harmonic mean of 4.22. Their density-of-states mass, with all bands and valleys, is 7.72 mₑ. At the edge's own wavevector, the next band of its spin lies 0.08 eV higher. Among the states within 0.1 eV of the edge, that vertical distance falls to about 0.02 eV.", "The valence band comes within 0.02 eV of its top at a point near k = (0.46, 0.16, −0.47) too.", "The remaining notes are on the crystal's structure and ground state.", "The magnetic order is undecided, since the lowest states are too close to rank with confidence.", "The gap depends on the order: in r²SCAN+U+rVV10 and on the same k-points, another state, with a net moment of 1.0 μB per formula unit, has a gap that is 0.16 eV narrower.", "The gap in r²SCAN+U+rVV10 may be too narrow, but a U on Mo or W can also open a gap in a crystal that is really a metal."], "on_the_method": {"known_error": "We have no test on magnets or on bands as narrow as its electrons' and holes', whose masses depend strongly on the functional and the U, and whose real carriers often hop as small polarons."}}, "run_times": {"this_property": ["r²SCAN+U+rVV10 single point with band energies, 6 runs (16 atoms, 98 k-points, spin-polarised): from 22 s (bands at 1 k-point) to 94 s (bands at 320 k-points) on 16 vCPUs (Intel Xeon), summing to 6.7 min.", "BoltzTraP2, band interpolation and Boltzmann transport (16 atoms, 6 bands, 602 irreducible k-points): 7 s on 4 vCPUs (AMD EPYC).", "Together these used 1.8 vCPU-hours."]}}